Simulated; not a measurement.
{"formula": "NaNiO2", "space_group": "C2/m", "property": "the thermal expansion, the Grüneisen parameter, and the volume and bulk modulus when warm", "method": {"name": "quasi-harmonic phonons, starting from the crystal as relaxed in r²SCAN+U (U = 2.4 eV on Ni)", "program": "The DFT code; the learned potential PET-OMat", "settings": {"functional": "PBEsol", "axes": false}, "run_in": "PBEsol", "by_quantity": ["bulk modulus: PBEsol, Reuss's bound at 300 K, on the crystal relaxed again in that", "Grüneisen parameter: PBEsol, quasi-harmonic to first order, at 300 K, on the crystal relaxed again in that", "heat capacity: PBEsol, quasi-harmonic to first order, at constant pressure, with the electrons' part, if any, at 300 K, on the crystal relaxed again in that", "linear thermal expansion: PBEsol, quasi-harmonic to first order, at 300 K, on the crystal relaxed again in that; a mean over directions", "mean linear thermal expansion: PBEsol, quasi-harmonic to first order, on the crystal relaxed again in that; a mean over directions"], "in_general": "Phonons at a few wavevectors are calculated with the crystal pulled and pushed, after relaxing it in the chosen functional. Grüneisen's relation gives the expansion, at the volume of 0 K. Further anharmonicity and magnetic disorder are left out. For 50 simple crystals at 300 K, PBEsol and r²SCAN were typically 5–10% off measurement, and one time in ten a quarter off (Adachi, 2009; Corruccini and Gniewek, 1961; others). The DFT code gives the forces and stresses. Our own scripts take the compliance and the phonons by finite differences, and sum over the modes. Learned potentials, on structures that they relaxed, usually guide the choice of wavevectors and swelling.", "caveats": ["Learned potentials only chose its wavevectors and screened its stability.", "Here the full approximation takes each frequency as a straight line in the strain. In our test on seven cubic crystals, a fifth to a third of its rise over the first-order value came from that simplification.", "This first-order formula was chosen here over the full quasi-harmonic one because it matched measured expansions better, and this crystal may have been among those compared."]}, "structure": {"cell": {"a": 5.338, "b": 2.831, "c": 5.572, "beta": 110.92}, "sites": [["Na", "2a", 0, 0, 0], ["Ni", "2d", 0, 0.5, 0.5], ["O", "4i", 0.2136, 0, 0.6975]], "relaxed_in": "r²SCAN+U (U = 2.4 eV on Ni)", "starting_structure": "a measured one from the Crystallography Open Database"}, "values": {"mean_linear_thermal_expansion_at_300_K_by_PBEsol_in_10⁻⁶/K": 10.0, "mean_linear_thermal_expansion_from_300_to_1000_K_by_PBEsol_in_10⁻⁶/K": 10.2, "mean_Grüneisen_parameter_at_300_K_by_PBEsol": 1.01, "thermal_pressure_coefficient_at_300_K_by_PBEsol_in_MPa/K": 3.51, "Reuss_bulk_modulus_at_300_K_by_PBEsol_in_GPa": "113.2 (and 120.6 at 0 K without vibrations)", "heat_capacity_at_constant_pressure_at_300_K_by_PBEsol_in_J/(K·mol_of_atoms)": 20.7, "volume_at_300_K_with_vibrations_by_PBEsol_in_Å³_per_atom": "9.89 (and 9.77 without them)", "mean_linear_thermal_expansion_at_300_K_in_the_full_quasi-harmonic_approximation_by_PBEsol_in_10⁻⁶/K": 10.7, "share_of_the_positive_part_of_the_expansion_at_300_K_that_modes_with_a_negative_Grüneisen_parameter_cancel_by_PBEsol_in_%": 7}, "notes_on_the_results": {"notes": ["Thermal expansion, quasi-harmonic to first order, in the DFT code with PBEsol, after relaxing the crystal again in that method, to 9.77 Å³ per atom. There it has lost its gap, so these are the phonons of another electronic state. Its largest moment there is 0.65 μB, where r²SCAN+U gave 0.99. The phonons are frozen waves at 10 special wavevectors, in supercells of up to 24 atoms, with the crystal pulled and pushed by up to 0.8%. As a check, a set that samples the zone more coarsely (4 special wavevectors, in supercells of up to 16 atoms) gives a mean coefficient of 10.1 × 10⁻⁶/K and a mean Grüneisen parameter of 1.02. Both sets were chosen by the learned potential PET-OMat, which gives 19.3 × 10⁻⁶/K for the mean coefficient, on a structure that the potential relaxed and DFT didn't.", "At 300 K the mean linear coefficient is 10.0 × 10⁻⁶/K. The mean coefficient is 4.9 at 100 K, 8.9 at 200 K, 10.4 at 400 K, 10.5 at 500 K, 10.3 at 700 K, 9.7 at 1000 K and 9.1 at 1300 K, and averages 10.2 from 300 to 1000 K. The modes and the stiffness are kept as at 0 K, so a real crystal's coefficient usually rises further when hot.", "At 300 K the coefficient is the mean Grüneisen parameter, 1.01, times the heat capacity, 3.47 J/(K cm³), over three times the bulk modulus, 116.7 GPa by Reuss's bound, all at the volume that zero-point motion gives at 0 K. The first two multiply to the thermal pressure coefficient, by which the pressure rises at fixed volume: 3.51 MPa/K. The full quasi-harmonic approximation, which lets the crystal soften as it swells, gives 10.7 × 10⁻⁶/K, which is no surer. Here the full approximation takes each frequency as a straight line in the strain. In our test on seven cubic crystals, a fifth to a third of its rise over the first-order value came from that simplification.", "The lowest third of the modes, at 178 cm⁻¹ on average and with 43% of their kinetic energy on Na, have a Grüneisen parameter of 1.54, and add 5.8 × 10⁻⁶/K to the mean coefficient. For the middle third (297 cm⁻¹, 47% on O) those are 1.38 and 4.7, and for the highest (485 cm⁻¹, 83% on O) 0.10 and 0.3. In the coarser set of wavevectors the parameters differ from these by up to 0.24, and the frequencies by up to 2%. The electrons add −0.7 × 10⁻⁶/K to the mean coefficient. Modes with a negative Grüneisen parameter cancel 7% of what the rest adds. In the coarser set that share is 8%.", "Zero-point motion changes the static crystal's volume by +0.65%, and warming to 300 K by a further +0.56%, which makes 9.89 Å³ per atom. That takes the bulk modulus from the static crystal's 120.6 GPa to 113.2. The heat capacity at 300 K is 20.5 J/(K·mol of atoms) at constant volume, and 20.7 at constant pressure. Of each, 0.3 is the electrons'.", "The calculated modes' frequencies follow, in cm⁻¹ at the volume of 0 K, with each one's Grüneisen parameter under an even pressure in brackets. At q = (1/3, 0, 0), which stands for 7.4% of the zone: 73 (1.70), 89 (0.27), 132 (2.41), 177 (1.99), 209 (2.41), 260 (2.63), 312 (3.02), 354 (0.89), 379 (−0.42), 504 (0.27), 526 (0.60), 569 (0.27). At q = (1/3, 0, 1/3), which stands for 7.4% of the zone: 115 (1.36), 117 (2.29), 140 (1.15), 162 (1.79), 205 (2.22), 254 (2.20), 311 (3.78), 358 (0.85), 376 (−0.47), 480 (0.22), 527 (0.61), 580 (0.23). At q = (1/3, 0, −1/3), which stands for 7.4% of the zone: 81 (0.36), 86 (1.01), 131 (3.39), 189 (2.28), 201 (1.58), 263 (2.50), 318 (3.26), 351 (0.87), 373 (−0.61), 516 (0.41), 527 (0.62), 557 (0.19). At q = (1, 0, −1/3), which stands for 7.4% of the zone: 167 (1.01), 194 (2.87), 198 (2.07), 204 (1.26), 223 (0.92), 256 (2.67), 289 (1.59), 339 (−1.09), 424 (1.34), 493 (−0.37), 536 (0.66), 547 (0.22). At the zone-boundary point q = (1, 0, 0), which stands for 3.7% of the zone: 166 (1.47), 169 (3.31), 192 (2.50), 199 (0.27), 215 (1.69), 262 (2.52), 298 (1.75), 326 (−1.64), 431 (1.43), 495 (−0.37), 539 (0.68), 548 (0.22). At q = (0, 1/3, 0), which stands for 7.4% of the zone: 135 (0.57), 167 (0.94), 204 (1.44), 240 (0.38), 244 (2.19), 265 (−0.28), 292 (3.63), 337 (1.22), 435 (0.22), 462 (−0.79), 501 (0.66), 553 (0.39). At q = (0, 1/3, 1/3), which stands for 14.8% of the zone: 149 (0.37), 172 (1.02), 196 (0.98), 203 (0.13), 256 (1.79), 283 (2.63), 289 (1.34), 334 (1.21), 456 (0.10), 463 (−0.54), 501 (0.65), 535 (0.41). At q = (2/3, 1/3, −1/3), which stands for 14.8% of the zone: 174 (2.67), 207 (1.28), 213 (2.01), 243 (1.13), 264 (0.90), 286 (0.95), 311 (−0.06), 365 (2.05), 404 (0.00), 458 (−1.24), 497 (0.60), 538 (0.56). At q = (2/3, 1/3, 0), which stands for 14.8% of the zone: 165 (2.73), 205 (0.77), 226 (2.13), 229 (0.88), 271 (0.92), 292 (1.44), 314 (0.22), 360 (1.68), 418 (0.10), 460 (−1.19), 494 (0.60), 529 (0.59). At q = (2/3, 1/3, −2/3), which stands for 14.8% of the zone: 167 (1.99), 205 (1.63), 217 (1.36), 227 (1.26), 275 (1.17), 291 (0.98), 316 (0.42), 358 (1.82), 405 (0.02), 465 (−1.08), 494 (0.59), 539 (0.57). Here q is in the reciprocal axes of the conventional cell.", "In DFT the crystal is stable at the wavevectors that were calculated, near the volume that zero-point motion gives it, and hasn't been tested elsewhere. The electrons are smeared by 0.25 eV, which can hide an instability that comes from states near the Fermi level. The crystal is stable throughout the zone in the learned potential PET-OMat, on a structure that the potential relaxed and DFT didn't. Left out are defects, melting and other changes of phase, and any anharmonicity beyond the modes' shift with strain. The spins keep their order at 0 K, so what its loss does to the volume, which makes Invar and other magnets shrink, is left out too."]}, "run_times": {"this_calculation": ["PBEsol single point, 13 runs (8 atoms, spin-polarised): from 5 s (120 k-points) to 48 s (360 k-points) on 4 vCPUs (AMD EPYC), summing to 8.8 min.", "PBEsol single point, 135 runs (spin-polarised): from 17 s (8 atoms, 1,760 k-points) to 2.4 min (24 atoms, 140 k-points) on 16 vCPUs, summing to 2.3 h.", "PBEsol relaxation, 2 runs (8 atoms, spin-polarised): 31 s (490 k-points, 2 steps) and 53 s (240 k-points, 6 steps) on 16 vCPUs.", "The learned potential PET-OMat, relaxation, and quasi-harmonic phonons in supercells (4-atom unit cell): 23 s on 4 vCPUs (AMD EPYC).", "Together these used 37 vCPU-hours."]}}